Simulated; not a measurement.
{"formula": "NbVB", "space_group": "I4/mmm", "property": "orbital make-up of the electronic states", "method": {"name": "r²SCAN, with Löwdin's projections of the states", "program": "our DFT code", "known_error": "In our tests on 61 crystals, our DFT code and VASP agreed within 0.05 eV on a centre and 1 point on a share nine times in ten, but another choice of orbitals often changes a share by 10 to 60% of itself, and typically moves a centre by 0.1 eV, or by 0.3 for an early metal's d and 0.7 for a metal's p."}, "notes": ["Our DFT code projects the states on free atoms' orbitals, made orthogonal by Löwdin's method, and our own script averages over energy, so counts and shares are approximate.", "A shell's centre is the mean energy of the middle 80% of its filled states, over all its element's atoms, and its marks are the means around their 10% and 90% points. Its count includes its share of the bonds, so a formally empty shell has one too.", "Energies are from the Fermi level, and states are counted down to −17 eV. A shell may have gaps between its marks, so its centre is a mean and needn't be a level. Weight in a distant band can pull a mark far out, and the centre too.", "Densities of states are of both spins, and are converged to about 5%, except beside narrow peaks and in dips. Those at the Fermi level are averaged over about 0.1 eV, so beside a steep edge they take in its tail.", "The rest of the states lies in shells that aren't named, such as most elements' outer s, or in no orbital, as between the atoms. Most metals' empty p shells aren't projected on, so their neighbours' counts and shares take in part of that weight."], "values": {"filled_shells": {"Nb 4d": {"electrons_per_atom": 4.1, "centre_eV": -2.37, "lower_mark_eV": -5.8, "upper_mark_eV": -0.7}, "V 3d": {"electrons_per_atom": 4.0, "centre_eV": -1.9, "lower_mark_eV": -4.4, "upper_mark_eV": -0.5}, "B 2p": {"electrons_per_atom": 2.6, "centre_eV": -2.81, "lower_mark_eV": -4.7, "upper_mark_eV": -1.2}}, "states_at_the_fermi_level_per_eV_per_atom": 0.44, "mean_states_per_eV_per_atom_in_ranges_from_the_fermi_level": {"−1.5 to 0 eV": 0.8, "−0.3 to 0 eV": 0.54, "0 to 0.3 eV": 0.34, "0 to 1.5 eV": 0.39}, "shares_at_the_fermi_level_percent": {"V 3d": 48, "Nb 4d": 36, "B 2p": 10, "the rest": 7}, "states_at_the_fermi_level_per_eV_per_atom_of_its_element": {"Nb 4d": 0.48, "V 3d": 0.63, "B 2p": 0.13}}, "structure": {"cell": {"a": 3.319, "c": 13.124}, "sites": [["Nb", "4e", 0, 0, 0.1794], ["V", "4c", 0, 0.5, 0], ["B", "4e", 0, 0, 0.3708]], "relaxed_in": "r²SCAN", "starting_structure": "a calculated one from the Alexandria database"}, "ground_state": {"method": "r²SCAN", "program": "our DFT code", "energy_above_hull_meV_per_atom": 36, "magnetic_order": "none"}, "notes_on_the_results": {"notes": ["Within 1.5 eV of the Fermi level the density of states, per eV and atom and averaged over about 0.1 eV, is highest (1.27) at −1.25 eV. It stays above half of that from −2.88 to −0.63 eV, which reaches beyond those 1.5 eV. Within 1.5 eV of the Fermi level it is lowest (0.27) at +0.30 eV."]}, "run_times": {"this_property": ["Our DFT code, r²SCAN single point with density of states (6 atoms, 11×11×11 k-mesh, 20×20×20 k-mesh for the density of states): 15 s on 16 vCPUs (AMD EPYC)."]}}